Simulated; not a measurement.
{"formula": "Fe3Ga", "space_group": "Fm-3m", "property": "relaxed structure and ground state", "method": {"name": "B3LYP", "program": "dft", "in_general": "The crystal is relaxed with density functional theory in a plane-wave PAW code, using B3LYP, a hybrid functional that was fitted to molecules, with a fifth of exact exchange, with spin. DFT starts from a learned potential's guess (PET-MAD or PET-OMat) where that lies near the starting structure, and from the starting structure too where the guess goes far. A few collinear magnetic orders are tried wherever a moment survives, and the relaxation keeps the starting symmetry unless such an order lowers it. All this is at 0 K, for perfectly ordered crystals, without zero-point energy, spin–orbit coupling, a Hubbard U or long-range dispersion forces. Here r²SCAN relaxes each crystal first and searches its magnetic orders. B3LYP then relaxes it again on a coarser k-mesh, and its energy is corrected to the usual mesh by the change that r²SCAN shows between the two. In HSE06, where we tested it, that leaves an error of about 2 meV per atom in an insulator, and up to 20 in a metal. Where both functionals give a crystal no moments and a gap of over 0.15 eV, and r²SCAN shows that the coarser mesh displaces its structure, that is corrected in the same way.", "caveats": ["In a magnetic alloy or element, B3LYP has several states of the d orbitals, and one of lower symmetry may lie below this one. In our tests in HSE06 one did in four of eight such metals, by 0.04 to 0.21 eV per atom. Opposed spins can themselves lower the symmetry and reach such a state, so the difference between the two orders may be off by as much.", "Fe–Ga crystals of this composition are usually body-centred cubic, and only partly ordered. This is their fully ordered form, in Fm-3m, with the same cubic axes."]}, "notes": ["In a magnetic alloy or element, B3LYP has several states of the d orbitals, and one of lower symmetry may lie below this one. In our tests in HSE06 one did in four of eight such metals, by 0.04 to 0.21 eV per atom. Opposed spins can themselves lower the symmetry and reach such a state, so the difference between the two orders may be off by as much.", "B3LYP began from r²SCAN's result, and ran on a coarser k-mesh. Its energy is corrected to the usual mesh by the change that r²SCAN shows between the two, which in a metal leaves it uncertain by 5 to 20 meV per atom."], "structure": {"cell": {"a": 5.948}, "sites": [["Fe", "4a", 0, 0, 0], ["Fe", "8c", 0.25, 0.25, 0.25], ["Ga", "4b", 0.5, 0.5, 0.5]], "relaxed_in": "B3LYP", "starting_structure": "a calculated one from the Materials Project", "before_relaxation": {"space_group": "Fm-3m", "cell": {"a": 5.783}, "sites": [["Fe", "4a", 0, 0, 0], ["Fe", "8c", 0.25, 0.25, 0.25], ["Ga", "4b", 0.5, 0.5, 0.5]]}}, "values": {"volume_Å3_per_atom": 13.15, "density_g_per_cm3": 7.49, "formation_energy_eV_per_atom": -0.003, "band_gap_eV": 0.0, "magnetic_order": "ferromagnetic", "net_spin_moment_μB_per_formula_unit": 8.55, "largest_atomic_spin_moment_μB": 3.07}, "notes_on_the_results": {"notes": ["Relaxed Fe₃Ga: space group Fm-3m, 4 atoms in the primitive cell, 13.15 Å³ per atom, 7.49 g/cm³", "Neighbours: Fe1 has 8 Fe at 2.58 Å and 6 Ga at 2.97 Å. Fe2 has 4 Ga at 2.58 Å and 10 Fe (4 at 2.58 and 6 at 2.97 Å). Ga has 14 Fe (8 at 2.58 and 6 at 2.97 Å).", "Formation energy: −0.003 eV per atom, from ferromagnetic bcc Fe (space group Im-3m) and α-Ga (space group Cmce).", "Magnetism: ferromagnetic, with a net moment of 8.55 μB per formula unit (μ₀M = 1.894 T). The moments within atomic spheres, whose radii are about 0.4 of each atom's shortest bond and so grow with it, are Fe1 2.87, Fe2 3.07, Ga −0.09 μB. r²SCAN searched the magnetic orders from nine collinear starts, and its best with opposed spins was then relaxed in B3LYP too. In B3LYP that lies 11.6 meV per Fe above parallel spins, give or take 27 on these k-meshes, which is too little to rank them. In r²SCAN itself, the best order with opposed spins lies 113 meV per Fe above parallel spins.", "r²SCAN had relaxed the crystal to 12.16 Å³ per atom.", "Band gap (B3LYP): none, so it is a metal."]}, "run_times": {"this_calculation": ["r²SCAN single point, 15 runs: from 5 s (4 atoms, 9×9×9 k-mesh, light settings) to 29 s (8 atoms, 864 k-points, spin-polarised) on 4 vCPUs (Intel Xeon), summing to 3.2 min.", "r²SCAN single point, 2 runs (16 atoms, spin-polarised): 11 s (216 k-points, light settings) and 13 s (480 k-points) on 16 vCPUs.", "r²SCAN relaxation (4 atoms, 9×9×9 k-mesh, spin-polarised, 6 steps): 13 s on 4 vCPUs (Intel Xeon).", "r²SCAN relaxation, 5 runs (spin-polarised): from 11 s (4 atoms, 16×16×16 k-mesh, 4 steps) to 44 s (16 atoms, 210 k-points, 11 steps) on 16 vCPUs, summing to 1.7 min.", "B3LYP single point, 4 runs (spin-polarised): from 90 s (4 atoms, 8×8×8 k-mesh) to 12 min (8 atoms, 256 k-points) on 16 vCPUs, summing to 22 min.", "B3LYP relaxation, 3 runs (spin-polarised): from 3.8 min (8 atoms, 108 k-points, 3 steps) to 20 min (8 atoms, 256 k-points, 6 steps) on 16 vCPUs, summing to 30 min.", "Together these used 14 vCPU-hours."]}}